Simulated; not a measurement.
{"film": "TiSi2", "face": "C54-TiSi₂(131)", "precursor": "TiF4", "co_reactants": ["SiH3N(CH3)2"], "about": "A calculated cycle of thermal atomic layer deposition (ALD), in growth on one face of the film itself, so it says nothing of nucleation on another material. Its values are calculated, and use a measurement only where they say so. The precursor and the process may never have been tried, and volatility wasn't calculated. * marks an adsorbed species, (g) a gas and (s) a solid. Formulas show which atoms are joined, and no multiple bonds.", "caveat": "In rev-vdW-DF2's tests of this slab with Cl, CO and an adatom, a finer k-mesh than the energies' moved an energy of adsorption by up to 0.01 eV (0.8%), a wider cell (where the site was the same) by 0.008 eV (0.5%), and more held layers by 0.01 eV (0.7%), where the percentages are of those energies' mean size. By rev-vdW-DF2's static energies this ending would take up more Si even at the film's Si-poor limit, so a lone fragment here binds to a face that would probably be partly covered. The film is taken to be this form of the crystal, though it may grow in another, or be amorphous.", "series": ["Thermal ALD on C54-TiSi₂(131) with SiH3N(CH3)2, in which the metal's precursor changes", "Thermal ALD on C54-TiSi₂(131) from TiF4, in which the co-reactant changes", "Thermal ALD from TiF4 and SiH3N(CH3)2, in which the film or its face changes"], "conditions": "TiF4 at 10 Pa for 2 s, then SiH3N(CH3)2 at 100 Pa for 10 s, each followed by 5 s in vacuum.", "method": {"slab": "The slab was cut from the crystal at rev-vdW-DF2's lattice (a = 4.805, b = 8.267, c = 8.541 Å), and is 7.5 Å thick, with its lowest 50% of atoms held and Si and Ti outermost. In rev-vdW-DF2 its surface energy is 10% above that of the lowest face that was tried, (111), at chemical potentials midway between those of the film's equilibria with its two neighbouring solids.", "dft": "Plane-wave PAW DFT in our DFT code. Each adsorbed fragment and each step was calculated alone on a slab about 11 to 14 Å wide. Learned potentials proposed poses and paths, and rev-vdW-DF2 gave the structures and the adsorbates' harmonic vibrations. r²SCAN+rVV10, optB88-vdW and RPBE are single points on those. optB88-vdW is close kin to rev-vdW-DF2, so their agreement shows little. RPBE has no dispersion, and can leave a molecule unbound on those structures, which acts as a false barrier to its landing, so its kinetics means little for bulky precursors.", "network": "The steps were listed by rule: the loss of each ligand, the scissions of small fragments, chosen transfers of H and of ligands, and the ways to volatile products. A step outside that list may be faster. A metal complex or silane that any of our cycles doses is taken only in the pose in which it lands, even where a step makes it on the face. Some have a form that is lower by 0.2 to about 2 eV, so such a step can be far too slow. A larger ligand breaks down only by the one or two routes that a rough search with the learned potential PET-MAD found easiest, and takes H in one order. That choice matters: for one Ru precursor, adding other cycles' carbon fragments cut the growth 7 to 600 times, and the precursor's own deposition thousands of times.", "rates": "Harmonic transition-state theory, on the adsorbates' own modes less a saddle's lowest, with those under 50 cm⁻¹ raised to that, and ideal gases with their full entropy. There's no tunnelling, and equivalent paths count once. Diffusion and a molecule's landing in its adsorbed state are assumed to have no barrier. An atom joins or leaves a solid, with no barrier, as a bare adatom. On a flat face a lone one usually lies well above the solid, so the last ligand may leave more easily at a real step or island. A metal atom can also do so with one of the face's O, as at a kink, and in a further run with one halogen. Either can give etching, which may or may not be real. Where DFT's layers of a compound film's own elements, or of Al or Zn, gather into islands, atoms also pass straight between those and the solids, which can speed etching as well as growth, though a step's values are a lone adatom's. Other atoms first have to leave theirs.", "simulation": "Our own mean-field rate equations, with 15 sites a nm² and nothing fitted to measurements, ran from the clean face for up to 100 cycles. Residues can go on building up for thousands, so even a growth that isn't marked as still changing may later fall, or stop. By-products never return, one with a metal, Si or B but no C or H leaves no faster than its vapour pressure in that functional allows (where it isn't also a reactant, and the calculated solids and 100 Pa of O2 can make it up; RPBE's is often many powers of ten above the others', and can give false etching), and the face keeps its structure. In a cycle, residues stay on top and block the face, and a solid that their chemical potentials favour is only noted. The precursor was also run by itself, on the steps that all its cycles on this face share, and once more with its metal's carbides, nitrides, oxides and phosphides free to grow and one atomic layer of the film within reach. Any carbon of its own can also become graphite, with no barrier, in a third such run, and in no other. In those three its own O, and its N except on a nitride, are crowded as its other fragments are. No other solid has a surface of its own, so the model can miss the growth of an oxide that ends a real window. The cycles ended sooner only where they repeated exactly, or were very slow to integrate. Any others are marked as still changing if their deposit varied by over 5% plus 0.005 atoms a nm² in the last 30, unless they swing. A swing's mean can depend on the time steps. The metal and each calculated compound of the film's two elements can grow, with no barrier to nucleation or to mixing, though a bare metal atom reaches a compound only through its pure solid, and one atomic layer of the earlier film can react in each cycle, or in the whole of a reactant's run by itself. Many windows rest on that depth. Si or B that nothing takes up stays adsorbed, so its dose limits itself by assumption. Bare foreign adatoms that are under 1e-20 a site name no solid, unless the face also holds islands of them, or bare carbon chains.", "crowding": "A fragment's binding weakens as in DFT's layers of it, or of one with the same two or more atoms other than H, and steeply beyond the densest, which a small cell can make too sharp for a large ligand. Any other, and NH3, is raised by the layer's spreading pressure times its van der Waals footprint, and if it's volatile by at most its binding. Any attraction in DFT's layers is left out, unless single atoms gather into islands. A gas with a calculated vapour pressure counts as volatile above 1e-4 Pa, a sharp switch that can itself start or stop the growth. Only this cycle's own layers lend their curves, so another cycle on this face may crowd the same fragment differently. A molecule that may lie on top of the layer takes almost no room, so one that evaporates slowly can pile up past a layer. A metal complex's saddle is raised as its reactants are, and any other by the mean of its two sides. There are no hydrogen bonds between unlike species, so NH3 and H2O are hindered too much. In 5678 of our rev-vdW-DF2 calculations of a fragment or a saddle in a layer of another, made after this rule was chosen, the mean rise was 0.52 eV, and 0.80 eV by this rule, whose mean error was 0.50 eV (77% of the rises' mean size). 40% of those layers were of O, CO, Cl or F, and 75% on pure metals. A full layer can jam, since a step's products need their whole size in it, which can give a false lack of growth. Growth can be very sensitive to those sizes: making one residue 7% smaller cut one cycle's a hundredfold, and giving fragments that differ only in H their own sizes, in place of one, moved some onsets by over 200 K, in several functionals alike. The model also assumes that H crowds only H, that bare metal atoms crowd only each other, that a co-reactant's own O, N, halogen, Si, B, Al or Zn species crowd only each other (but for O beside a halide or oxide precursor), and that all the rest crowd each other. In DFT's layers those groups do crowd each other. The assumption stands in for a real layer's defects and for reactions on top of it, so the groups' amounts can add up to more than a real face holds. One further run has a single group. Where a layer was calculated in two cells, and its lone fragment binds more strongly in the wider one than in the narrower, that gain is left out, as is any smaller repulsion."}, "checks_against_measurements": ["This model missed our pass mark against published processes (70% of each outcome right, and temperatures within 50 K, better than guessing their median and 75% in order). So did an earlier version, whose cases guided its changes. It ran at its own doses, on flat faces, and is fitted to no case, but wasn't built blind to any. Growth counted, self-limited or not, at any temperature that the paper tried, unless one foreign solid stayed favoured. The figures are rev-vdW-DF2's. Its new cases are too few for a pass. Of 6 processes that grew the metal, it grew it in 3, but all of those are just old cases with one more dose. In 6 that grew an oxide or a nitride, it grew no metal, but nothing else either. For 7 precursors, its temperatures of decomposition were a mean 219 K from the published ones (42% of the absolute temperature; +162 K with its sign), or 120 K (23%; +40 K) if their carbon can become graphite, against 85 K for guessing their median. Many of the published ones are only upper bounds, and one is disputed. On the old cases, which are no test of the changes, it grew the metal in 19 of the 24 that did (RPBE in 4, and rev-vdW-DF2 in 2 if every adsorbate crowds every other), and wrongly in 3 of the 11 that didn't. It was off by 78 K (16%; +58 K) in 18 lowest reported temperatures of growth, against 47 K for guessing, and by 267 K (50%; +255 K) in 8 of decomposition, or 126 K (24%; +37 K) with graphite, against 86 K. Temperatures outside 50 to 650 °C count as those ends, and without graphite 9 of the 15 precursors didn't decompose below 650 °C. Most of the processes that grew the metal burn the ligands of Ru, Rh or Ir, and none confirms the model's growth from a chloride, or of a silicide or an aluminide.", "The model also missed our pass mark on published processes for Co, Cu, Ni, Pt, W and four nitrides, with no silicide or aluminide among them. They were listed beforehand, but the model was then changed after runs on closely related cycles, and a few weren't calculated. In rev-vdW-DF2 it grew the metal in 13 of 15 that did (7 if every adsorbate crowds every other, and 4 in RPBE), though two of those were only a Cu precursor's own decomposition. The count stayed at 13 until more of nitrogen's steps were added, which made it 14, but that came after these results had been seen, so the gain is no test. It grew the metal in just 2 of 12 more that had been set aside as poorer tests. It grew a conducting nitride in 2 of 10 that did, and only from 450 °C. Of 28 that gave an oxide, another nitride or nothing, it wrongly grew the conductor in 11 (4 with that crowding), and nothing in 14. With O₂ or O₃ as the only co-reactant, all 12 processes of Co, Cu, Ni and W really gave oxides, but it gave the metal in 7. It was off by a mean 122 K (23% of the absolute temperature; +89 K with its sign) in 11 lowest reported temperatures of growth, most of all on the nitrides, against 79 K for guessing their median. In 11 temperatures of decomposition, many only bounds and none on Cu or Ni, it was off by 264 K (51%; +264 K), or 135 K (26%; +84 K) with graphite, against 66 K. Those figures count as 650 °C the 2 that didn't grow below that, and the 7 that didn't decompose (1 with graphite).", "Against the tabulated enthalpies of 26 whole reactions of 12 precursors (halides, carbonyls and RuO₄), for each molecule of precursor, the mean absolute error was 1.57 eV (47% of the mean size) in rev-vdW-DF2, 1.59 (47%) in r²SCAN+rVV10, 1.94 (57%) in optB88-vdW and 1.76 (52%) in RPBE. Every one was too far uphill in every method, so the methods' spread doesn't show this error. VASP repeated three of them in all but RPBE, and was a further 0.05 to 0.36 eV uphill (2% to 13% of the error). In rev-vdW-DF2, 93 differences between them of over 0.3 eV (5.1 on average) were 15% off, and 95% had the right sign. So rev-vdW-DF2 missed our pass mark (0.5 eV and 15%). For 3 that burn two precursors' ligands, the mean absolute error was 5.53 eV (8.9% of the mean size) in rev-vdW-DF2, 4.46 (7.1%) in r²SCAN+rVV10, 5.67 (9.1%) in optB88-vdW and 4.88 (7.8%) in RPBE. So rev-vdW-DF2 missed our pass mark (the same).", "Against 15 barriers of small molecules on Ru, Rh, Ir and NiAl, derived from measurements (three are those of functionals that match molecular beams, one of them RPBE), the mean absolute error was 0.41 eV (46% of the mean size) in rev-vdW-DF2, 0.50 (55%) in r²SCAN+rVV10, 0.35 (39%) in optB88-vdW and 0.16 (18%) in RPBE. On average rev-vdW-DF2 put the 7 from the gas 0.56 eV (77%) too low, the 5 splittings on the surface 0.29 eV (31%) too low and the 3 recombinations 0.28 eV (22%) too high. In rev-vdW-DF2, 29 differences between them of over 0.2 eV (0.87 on average) were 58% off, and 86% had the right sign. So rev-vdW-DF2 missed our pass mark (0.2 eV and 25%, with differences under 50% off and 85% right in sign). RPBE met it. Trends between faces are barely tested. No measured case had a halogen, a precursor or a large ligand, or was on Mo or a silicide.", "Against 9 binding energies of H, O and small molecules on Ru, Rh and Ir, derived from measurements, the mean absolute error was 0.33 eV (29% of the mean size) in rev-vdW-DF2, 0.49 (43%) in r²SCAN+rVV10, 0.33 (29%) in optB88-vdW and 0.29 (25%) in RPBE. In rev-vdW-DF2, all of them were too strong. RPBE's error is mostly that of NH₃ and two alkanes, which it binds too weakly or not at all. In rev-vdW-DF2, 7 differences between them of over 0.2 eV (0.61 on average) were 25% off, and 100% had the right sign. So rev-vdW-DF2 missed our pass mark (0.2 eV and 25%, with differences under 50% off and 85% right in sign). Trends between faces are barely tested. No measured case had a halogen, a precursor or a large ligand, or was on Mo or a compound."], "this_network": {"fragments": 71, "steps": {"with a saddle": 111, "with no saddle on their lowest proposed path": 1, "with an estimated top": 2, "dropped, since a fragment of theirs falls apart by itself": 1}, "layers": 17}, "how_steps_are_given": "Each functional's list is the reaction energy and the barrier (electronic, in eV), and log10 of the rate constant per second at 200, 300 and 400 °C. All are for the bare face, and count from reactants that lie apart, so crowding changes them. A rate is the constant times each reactant's coverage, and a landing's is for one site at its dose's pressure. The bonds and the prefactor are rev-vdW-DF2's, and the prefactor goes with the electronic barrier at 300 °C. The lists of fastest steps rank only scissions, chosen transfers and desorption, and not additions or most other reverse steps, which may be faster.", "cycle": {"simulation": "rev-vdW-DF2's at 400 °C", "outcome": "no growth of TiSi2, with solid C favoured", "route": "A closed route for one unit of film, which doesn't run at any useful rate. It's pieced together from the commonest steps in any of that simulation's cycles, with a preference for taking up a co-reactant and for ordinary by-products.", "net": {"reaction": "TiF4(g) + 4 SiH3N(CH3)2(g) → TiSi2(s) + 4 CH3NCH2(g) + 2 SiF2(g) + 8 H2(g)", "electronic energy, and free energy at 200, 300 and 400 °C with each gas at 1 bar, in eV": {"rev-vdW-DF2": [7.37, 0.93, -0.2, -1.34], "r²SCAN+rVV10": [8.74, 2.3, 1.17, 0.03], "optB88-vdW": [7.79, 1.35, 0.22, -0.92], "RPBE": [7.1, 0.66, -0.47, -1.61]}, "agreement": "The functionals disagree on the sign at 300 °C, where they differ by up to 1.64 eV, or 318% of its mean size.", "by_other_methods": {"about": "Enthalpy at 298 K, partly from measurement. The gases and the solid's free atoms are in each method, in Gaussians, with rev-vdW-DF2's vibrations. The atoms condense by their elements' measured enthalpies of sublimation (CRC Handbook, 2000), and a compound forms from its elements in rev-vdW-DF2. It has no spin–orbit coupling, whose lowering of a heavy atom would put deposition further downhill. No rate or simulation uses it. Against the tabulated enthalpies of 12 reductions of gaseous halides and oxides by H₂, the mean absolute error was 0.46 eV (20% of the mean size) in ωB97M-V, 0.55 (23%) in ωB97M(2) and 0.35 (15%) in CCSD(T). So ωB97M-V missed our pass mark (0.5 eV and 15%). On the 26 reactions by which the slabs' methods were checked, the mean absolute error was 0.72 eV (21% of the mean size) in ωB97M-V, 0.85 (25%) in ωB97M(2) and 0.32 (9.4%) in CCSD(T). On the 3 that burn ligands, the mean absolute error was 1.68 eV (2.7% of the mean size) in ωB97M-V, 1.68 (2.7%) in ωB97M(2) and 0.32 (2.1%) in CCSD(T) (on the 1 that gave a value). No scored case had Rh or Ir.", "enthalpy_at_25_°C_eV": {"CCSD(T)": 6.1, "ωB97M-V": 6.18, "ωB97M(2)": 6.51}}}, "doses": [{"dose": "TiF4", "sum": "TiF4(g) + Si* → TiF2* + SiF2(g)", "steps": [{"step": "TiF4(g) → TiF4*", "rev-vdW-DF2": [-2.57, 0.0, 3.9, 3.8, 3.8], "r²SCAN+rVV10": [-2.91, 0.0, 3.9, 3.8, 3.8], "optB88-vdW": [-2.68, 0.0, 3.9, 3.8, 3.8], "RPBE": [-1.59, 0.0, 3.9, 3.8, 3.8]}, {"step": "TiF4* → TiF3* + F*", "rev-vdW-DF2": [-0.86, 0.3, 9.7, 10.3, 10.6], "r²SCAN+rVV10": [-0.86, 0.36, 9.1, 9.8, 10.2], "optB88-vdW": [-0.87, 0.31, 9.6, 10.2, 10.6], "RPBE": [-0.91, 0.21, 10.7, 11.1, 11.3], "bonds_at_the_saddle": "Ti–F 3.04 Å", "log10_prefactor": 12.9}, {"step": "TiF3* → TiF2* + F*", "rev-vdW-DF2": [-0.05, 1.04, 1.6, 3.5, 4.9], "r²SCAN+rVV10": [0.02, 0.3, 2.5, 4.0], "optB88-vdW": [-0.06, 1.03, 1.7, 3.6, 5.0], "RPBE": [0.02, 1.04, 1.6, 3.6, 4.9], "bonds_at_the_saddle": "Ti–F 3.78 Å", "log10_prefactor": 12.7}, {"step": "Si* + F* → SiF*", "rev-vdW-DF2": [0.88, 0.99, 1.7, 3.5, 4.8], "r²SCAN+rVV10": [0.81, 0.97, 1.9, 3.7, 5.0], "optB88-vdW": [0.91, 1.02, 1.4, 3.3, 4.6], "RPBE": [0.87, 0.99, 1.7, 3.5, 4.8], "bonds_at_the_saddle": "F–Si 1.67 Å", "log10_prefactor": 12.2}, {"step": "SiF* + F* → SiF2*", "rev-vdW-DF2": [0.36, 0.4, 8.0, 8.8, 9.3], "r²SCAN+rVV10": [0.29, 0.38, 8.3, 9.0, 9.5], "optB88-vdW": [0.37, 0.42, 7.8, 8.6, 9.2], "RPBE": [0.43, 0.47, 7.3, 8.1, 8.8], "bonds_at_the_saddle": "F–Si 2.11 Å", "log10_prefactor": 12.3}, {"step": "SiF2* → SiF2(g)", "rev-vdW-DF2": [2.49, 2.49, -8.6, -4.1, -1.0], "r²SCAN+rVV10": [2.98, 2.98, -13.8, -8.4, -4.7], "optB88-vdW": [2.43, 2.43, -7.9, -3.6, -0.6], "RPBE": [1.97, 1.97, -3.0, 0.5, 2.9], "log10_prefactor": 17.8}]}, {"dose": "SiH3N(CH3)2", "sum": "TiF2* + 4 SiH3N(CH3)2(g) → TiSi2(s) + 4 CH3NCH2(g) + SiF2(g) + 8 H2(g) + Si*", "steps": [{"step": "SiH3N(CH3)2(g) → SiH3N(CH3)2*", "times": "4", "rev-vdW-DF2": [-1.84, 0.0, 5.0, 4.9, 4.9], "r²SCAN+rVV10": [-1.94, 0.0, 5.0, 4.9, 4.9], "optB88-vdW": [-1.78, 0.0, 5.0, 4.9, 4.9], "RPBE": [-0.63, 0.0, 5.0, 4.9, 4.2]}, {"step": "SiH3N(CH3)2* → SiH2N(CH3)2* + H*", "times": "4", "rev-vdW-DF2": [-0.66, 0.0, 13.0, 13.1, 13.1], "r²SCAN+rVV10": [-0.73, 0.01, 13.0, 13.1, 13.1], "optB88-vdW": [-0.63, 0.01, 13.0, 13.1, 13.1], "RPBE": [-0.65, 0.0, 13.0, 13.1, 13.1], "bonds_at_the_saddle": "Si–H 1.87 Å", "log10_prefactor": 13.1}, {"step": "SiH2N(CH3)2* → N(CH3)2* + SiH2*", "times": "4", "rev-vdW-DF2": [0.05, 0.29, 10.5, 11.0, 11.3], "r²SCAN+rVV10": [0.09, 0.33, 10.0, 10.6, 11.0], "optB88-vdW": [0.03, 0.3, 10.4, 10.9, 11.3], "RPBE": [-0.1, 0.25, 10.9, 11.3, 11.6], "bonds_at_the_saddle": "N–Si 2.43 Å", "log10_prefactor": 13.5}, {"step": "N(CH3)2* → CH3NCH2* + H*", "times": "4", "rev-vdW-DF2": [-0.03, 1.08, 1.3, 3.1, 4.3], "r²SCAN+rVV10": [-0.08, 1.05, 1.7, 3.4, 4.6], "optB88-vdW": [0.04, 1.2, 0.1, 2.1, 3.4], "RPBE": [0.3, 1.47, -2.8, -0.4, 1.4], "bonds_at_the_saddle": "C–H 1.64 Å", "log10_prefactor": 12.6}, {"step": "CH3NCH2* → CH3NCH2(g)", "times": "4", "rev-vdW-DF2": [2.22, 2.22, -4.5, -0.5, 2.2], "r²SCAN+rVV10": [2.39, 2.39, -6.3, -2.0, 0.9], "optB88-vdW": [2.22, 2.22, -4.5, -0.5, 2.2], "RPBE": [1.25, 1.25, 5.9, 8.0, 9.5], "log10_prefactor": 19.0}, {"step": "TiF2* → TiF* + F*", "rev-vdW-DF2": [0.96, 1.18, 0.2, 2.4, 3.9], "r²SCAN+rVV10": [0.97, 1.09, 1.1, 3.2, 4.6], "optB88-vdW": [0.93, 1.11, 0.9, 3.0, 4.4], "RPBE": [0.85, 1.21, -0.1, 2.1, 3.7], "bonds_at_the_saddle": "Ti–F 3.19 Å", "log10_prefactor": 12.8}, {"step": "TiF* → Ti* + F*", "rev-vdW-DF2": [0.51, -0.1, 2.2, 3.9], "r²SCAN+rVV10": [0.65, 1.37, -1.5, 1.1, 2.9], "optB88-vdW": [0.52, 1.22, 0.2, 2.5, 4.0], "RPBE": [0.49, 0.8, 2.9, 4.5], "bonds_at_the_saddle": "Ti–F 3.61 Å", "log10_prefactor": 13.2}, {"step": "SiH2* → SiH* + H*", "times": "4", "rev-vdW-DF2": [0.02, 0.31, 10.5, 11.0, 11.4], "r²SCAN+rVV10": [0.13, 0.35, 10.1, 10.7, 11.1], "optB88-vdW": [0.03, 0.34, 10.2, 10.7, 11.2], "RPBE": [0.09, 0.32, 10.4, 10.9, 11.3], "bonds_at_the_saddle": "Si–H 2.15 Å", "log10_prefactor": 13.7}, {"step": "SiH* → Si* + H*", "times": "4", "rev-vdW-DF2": [-0.06, 0.19, 11.5, 11.9, 12.1], "r²SCAN+rVV10": [-0.04, 0.22, 11.2, 11.6, 11.8], "optB88-vdW": [-0.04, 0.22, 11.2, 11.6, 11.8], "RPBE": [-0.04, 0.19, 11.6, 11.9, 12.1], "bonds_at_the_saddle": "Si–H 1.98 Å", "log10_prefactor": 13.5}, {"step": "Si* + F* → SiF*", "values": "as above"}, {"step": "SiF* + F* → SiF2*", "values": "as above"}, {"step": "SiF2* → SiF2(g)", "values": "as above"}, {"step": "2 H* → H2*", "times": "8", "rev-vdW-DF2": [0.09, 0.53, 7.7, 8.7, 9.4], "r²SCAN+rVV10": [0.08, 0.51, 8.0, 8.9, 9.5], "optB88-vdW": [0.07, 0.58, 7.2, 8.2, 9.0], "RPBE": [0.02, 0.5, 8.0, 8.9, 9.6], "bonds_at_the_saddle": "H–H 1.12 Å", "log10_prefactor": 13.3}, {"step": "H2* → H2(g)", "times": "8", "rev-vdW-DF2": [0.39, 0.39, 10.4, 10.9, 11.3], "r²SCAN+rVV10": [0.43, 0.43, 9.9, 10.5, 11.0], "optB88-vdW": [0.38, 0.38, 10.4, 11.0, 11.3], "RPBE": [0.17, 0.17, 12.7, 12.8, 12.9], "log10_prefactor": 14.3}, {"step": "Ti* → Ti(s)", "reaction_energy_eV": {"rev-vdW-DF2": -0.28, "r²SCAN+rVV10": -0.21, "optB88-vdW": -0.27, "RPBE": -0.27}}, {"step": "1/2 Ti(s) + Si* → 1/2 TiSi2(s)", "times": "2", "reaction_energy_eV": {"rev-vdW-DF2": -0.21, "r²SCAN+rVV10": -0.22, "optB88-vdW": -0.13, "RPBE": -0.18}}]}]}, "competing_reactions": {"fastest_steps_of_each_reactant_and_ligand": {"TiF4*": [{"step": "TiF4* → TiF3* + F*", "values": "as above"}, {"step": "TiF4* + Si* → TiF3* + SiF*", "rev-vdW-DF2": [0.02, 0.97, 2.8, 4.6, 5.8], "r²SCAN+rVV10": [-0.05, 1.1, 1.3, 3.4, 4.8], "optB88-vdW": [0.04, 0.97, 2.8, 4.6, 5.8], "RPBE": [-0.05, 0.96, 2.9, 4.6, 5.9], "bonds_at_the_saddle": "Ti–F 3.51 Å, F–Si 2.34 Å", "log10_prefactor": 13.1}, {"step": "TiF4* + SiH3* → TiF3* + SiH3F*", "rev-vdW-DF2": [0.17, 1.11, 0.9, 3.1, 4.6], "r²SCAN+rVV10": [0.23, 1.28, -0.9, 1.6, 3.3], "optB88-vdW": [0.16, 1.04, 1.7, 3.8, 5.2], "RPBE": [0.17, 1.14, 0.6, 2.8, 4.4], "bonds_at_the_saddle": "Ti–F 3.41 Å, F–Si 2.32 Å", "log10_prefactor": 12.9}, {"step": "TiF4* → TiF4(g)", "rev-vdW-DF2": [2.57, 2.57, -10.0, -5.4, -2.2], "r²SCAN+rVV10": [2.91, 2.91, -13.7, -8.5, -4.8], "optB88-vdW": [2.68, 2.68, -11.2, -6.4, -3.1], "RPBE": [1.59, 1.59, 0.4, 3.1, 5.1], "log10_prefactor": 17.1}], "SiH3N(CH3)2*": [{"step": "SiH3N(CH3)2* → SiH2N(CH3)2* + H*", "values": "as above"}, {"step": "SiH3N(CH3)2* → N(CH3)2* + SiH3*", "rev-vdW-DF2": [-0.54, 0.11, 11.7, 11.9, 12.1], "r²SCAN+rVV10": [-0.56, 0.13, 11.5, 11.7, 11.9], "optB88-vdW": [-0.54, 0.06, 12.3, 12.4, 12.5], "RPBE": [-0.73, 0.08, 12.0, 12.2, 12.3], "bonds_at_the_saddle": "N–Si 2.18 Å", "log10_prefactor": 12.9}, {"step": "SiH3N(CH3)2* → SiH3N(CH3)2(g)", "rev-vdW-DF2": [1.84, 1.84, -0.9, 2.4, 4.7], "r²SCAN+rVV10": [1.94, 1.94, -2.0, 1.5, 4.0], "optB88-vdW": [1.78, 1.78, -0.2, 3.0, 5.2], "RPBE": [0.63, 0.63, 12.0, 13.1, 13.1], "log10_prefactor": 18.6}]}, "the_precursor_alone": {"about": "One dose and purge of the precursor on the clean face at 400 °C, in rev-vdW-DF2's simulation.", "gases_given_off_less_taken_up_per_nm2": {"TiF4(g)": -4.8, "SiF2(g)": 2.4, "TiF3(g)": 0.71, "SiF4(g)": 0.0089}, "left_on_each_nm2": {"TiF3*": 4.1, "Si*": 2.8, "TiF2*": 0.083}, "doubt": "For its gases to leave at 400 °C, the model's crowding has to weaken their binding: TiF3's by at least 1.4 eV. On a real face they may stay, or react in another way.", "one_of_its_routes": "1/2 TiSi2(s) + TiF4(g) → 1/2 TiSi(s) + TiF3* + 1/2 SiF2(g)", "steps": [{"step": "TiF4(g) → TiF4*", "values": "as above"}, {"step": "TiF4* → TiF3* + F*", "values": "as above"}, {"step": "TiSi2(s) → TiSi(s) + Si*", "times": "1/2", "reaction_energy_eV": {"rev-vdW-DF2": -0.51, "r²SCAN+rVV10": -0.6, "optB88-vdW": -0.61, "RPBE": -0.53}}, {"step": "Si* + F* → SiF*", "times": "1/2", "values": "as above"}, {"step": "SiF* + F* → SiF2*", "times": "1/2", "values": "as above"}, {"step": "SiF2* → SiF2(g)", "times": "1/2", "values": "as above"}]}, "by_thermodynamics": {"about": "Each reactant's most favourable overall reaction by itself or with the film, whatever its rate, among the calculated solids and this network's gases, by rev-vdW-DF2's free energy at 300 °C.", "TiF4": {"reaction": "2 TiSi2(s) + TiF4(g) → 3 TiSi(s) + SiF4(g)", "electronic energy, and free energy at 200, 300 and 400 °C with each gas at 1 bar, in eV": {"rev-vdW-DF2": [-0.56, -0.35, -0.31, -0.28], "r²SCAN+rVV10": [-1.02, -0.81, -0.77, -0.74], "optB88-vdW": [-0.76, -0.55, -0.51, -0.48], "RPBE": [-0.28, -0.07, -0.03, 0.01]}, "agreement": "The functionals agree on the sign at 300 °C, where they differ by up to 0.74 eV, or 183% of its mean size."}, "SiH3N(CH3)2": {"reaction": "TiSi2(s) + SiH3N(CH3)2(g) → 2 SiC(s) + TiN(s) + Si(s) + 9/2 H2(g)", "electronic energy, and free energy at 200, 300 and 400 °C with each gas at 1 bar, in eV": {"rev-vdW-DF2": [-2.28, -4.56, -4.89, -5.23], "r²SCAN+rVV10": [-2.39, -4.68, -5.0, -5.34], "optB88-vdW": [-2.63, -4.92, -5.25, -5.58], "RPBE": [-0.94, -3.23, -3.56, -3.9]}, "agreement": "The functionals agree on the sign at 300 °C, where they differ by up to 1.69 eV, or 36% of its mean size."}}, "decomposition_in_the_gas": {"method": "Single points in Gaussian bases in our DFT code, on PBE0-D3(BJ) structures, for the single steps that a search with the learned potential OrbMol-v2 found likeliest. Saddles have transition-state theory's rates, and bonds that break without one a ceiling, from rejoining at every collision. The rates are for 10 Pa of the vapour in 100 Pa of N2, and are forward ones alone, so less is lost where the products rejoin. Surfaces, chains and routes of several steps aren't counted, and can be far faster. Against 5 measured rates of silanes' and aluminium alkyls' eliminations at high pressure, the rates were off by a mean factor of 18.1 in ωB97M-V, 19.8 in PBE0-D3(BJ) and 86.0 in r²SCAN-D4. As free-energy barriers, in ωB97M-V, 8 differences between them of over 0.2 eV (0.68 on average) were 29% off, and 100% had the right sign. So ωB97M-V missed our pass mark (tenfold, with differences under 50% off and 85% right in sign). No transition metal's rate was checked, nor the slowing at low pressure. These rates aren't in the simulation.", "TiF4": {"fastest_at_400_°C": "TiF4 → TiF3 + F", "log10 of a ceiling on the calculated channels' forward rate per second at 200, 300 and 400 °C": {"ωB97M-V": [-42.3, -32.2, -25.2], "PBE0-D3(BJ)": [-42.5, -32.3, -25.3], "r²SCAN-D4": [-46.8, -35.9, -28.3], "ωB97M(2)": [-43.5, -33.2, -26.0], "CCSD(T)": [-43.4, -33.1, -26.0]}}, "SiH3N(CH3)2": {"fastest_at_400_°C": "SiH3N(CH3)2 → SiHN(CH3)2 + H2", "log10 of the calculated channels' forward rate per second at 200, 300 and 400 °C": {"ωB97M-V": [-14.8, -9.8, -6.3], "PBE0-D3(BJ)": [-13.4, -8.7, -5.3], "r²SCAN-D4": [-12.9, -8.3, -4.9], "ωB97M(2)": [-15.8, -10.6, -7.0], "CCSD(T)": [-15.0, -10.0, -6.5]}}}}, "simulated_growth": {"about": "Simulated every 25 °C. Growth is the metal's atoms a nm² in the last cycle, and counts from 0.15. It's unlimited, as in chemical vapour deposition, if it's over 30 or if a dose of the precursor by itself still deposits over a quarter as much after 200 to 1,900 s of it, on the shared steps, which lack any traps or routes that this cycle's add. That deposit may then still be changing, by tenfold or more. What one reactant deposits otherwise is named at about that share, and etching is a net loss of the metal. Such rates assume an endless supply of gas. Self-limited growth needn't be saturated, since the cycle may clear the residues that stop a reactant by itself. A window is where growth is self-limited, the metal's share of the deposit is within 9 at.% of the film's, the precursor doesn't go on depositing with its residues, and no foreign solid is named. One is named only if it's favoured at the end of every dose (in unlimited growth, of the precursor's), among the elements and the incomplete set of compounds, nearly all binary, that were calculated. The face also has to hold over one atom a nm² of each of its foreign elements, even if only in whole ligands, so a solid may be favoured within a window too. Of several, the one that gains most for each of its atoms is named, though another may be more stable. All four functionals put every checked deposition from a halide, a carbonyl or RuO4 too far uphill, by about half of its enthalpy's mean size, so a lack of growth, or etching, may be false even where they agree.", "doubt": "TiF3 leaves as fast as its vapour pressure in the model allows at 275 to 300 °C in rev-vdW-DF2; 375 to 475 °C in r²SCAN+rVV10; 325 to 400 °C in optB88-vdW. That rate is an upper bound, and the pressure can be several powers of ten off, so any etching, onset or end of growth there is unsure. Near or below the simulated amounts of Si*, DFT's layers rebuild the face or react, so their saturation is unsure, and a real face may go on reacting. Whether rev-vdW-DF2 has a window rests on which adsorbates are assumed to crowd each other.", "rev-vdW-DF2": {"outcomes": {"50 to 75 °C": "no growth of TiSi2, with solid SiC favoured", "100 to 150 °C": "no growth of TiSi2, with solid C favoured", "175 to 300 °C": "no growth of TiSi2, with solid SiC favoured", "325 to 475 °C": "no growth of TiSi2, with solid C favoured", "500 to 550 °C": "no growth of TiSi2, with solid C favoured; a dose converts or removes nearly all of the main solid within reach, so the amounts may depend on that assumed depth", "575 to 650 °C": "etching, with solid C favoured; a dose converts or removes nearly all of the main solid within reach, so the amounts may depend on that assumed depth"}, "°C": [100, 150, 200, 250, 300, 350, 400], "Ti in a cycle": [0, 0, 0, 0, 0, 0, 0], "Si in a cycle": [0, 0, 0, 0, 0, 0, 0], "Ti from the precursor alone": [0, 0, 0, 0, 0, -0.0076, -0.11], "at_400_°C_where_the_cycles_give_no_growth": {"left_on_each_nm2": {"Si*": 14, "C2*": 8.1, "N*": 0.87}, "most_limiting_step": "TiF* → Ti* + F*, in the dose and purge of TiF4. Made ten times faster both ways, it raises the growth a few cycles later from 1.4e-08 to 7.8e-08, the most of 59 tried that pile up no residue. Over the last 20 of 200 more cycles the mean growth is 7.9e-08 with that haste, and 1.4e-08 without. It makes a bare adatom, which real growth may not need."}}, "r²SCAN+rVV10": {"outcomes": {"50 °C": "no growth of TiSi2", "75 to 375 °C": "no growth of TiSi2, with solid SiC favoured", "400 to 475 °C": "no growth of TiSi2, with solid C favoured", "500 to 550 °C": "no growth of TiSi2, with solid C favoured; a dose converts or removes nearly all of the main solid within reach, so the amounts may depend on that assumed depth", "575 to 650 °C": "etching, with solid C favoured; a dose converts or removes nearly all of the main solid within reach, so the amounts may depend on that assumed depth"}, "°C": [100, 150, 200, 250, 300, 350, 400], "Ti in a cycle": [0, 0, 0, 0, 0, 0, 0], "Si in a cycle": [0, 0, 0, 0, 0, 0, 0], "Ti from the precursor alone": [0, 0, 0, 0, 0, 0, -0.046], "at_400_°C_where_the_cycles_give_no_growth": {"left_on_each_nm2": {"Si*": 12, "C2*": 8.2, "N*": 1.8}}}, "optB88-vdW": {"outcomes": {"50 °C": "no growth of TiSi2", "75 to 325 °C": "no growth of TiSi2, with solid SiC favoured", "350 to 400 °C": "no growth of TiSi2, with solid C favoured", "425 to 500 °C": "no growth of TiSi2, with solid C favoured; a dose converts or removes nearly all of the main solid within reach, so the amounts may depend on that assumed depth", "525 to 650 °C": "etching, with solid C favoured; a dose converts or removes nearly all of the main solid within reach, so the amounts may depend on that assumed depth"}, "°C": [100, 150, 200, 250, 300, 350, 400], "Ti in a cycle": [0, 0, 0, 0, 0, 0, 0], "Si in a cycle": [0, 0, 0, 0, 0, 0, 0], "Ti from the precursor alone": [0, 0, 0, 0, 0, -0.026, -0.14], "at_400_°C_where_the_cycles_give_no_growth": {"left_on_each_nm2": {"Si*": 13, "C2*": 8.1, "N*": 1.2}, "most_limiting_step": "TiF3* → TiF3(g), in the dose and purge of TiF4. Its barrier on the bare face is 3.97 eV. Made ten times faster both ways, it raises the growth a few cycles later from 0.00032 to 0.025, the most of 36 tried that pile up no residue. Over the last 20 of 200 more cycles the mean growth is 0.024 with that haste, and 0.0013 without. The gas's vapour pressure may be what limits it."}}, "RPBE": {"outcomes": {"50 to 100 °C": "no growth of TiSi2", "125 °C": "no growth of TiSi2, with solid SiC favoured", "150 to 325 °C": "no growth of TiSi2", "350 °C": "no growth of TiSi2, with solid SiC favoured", "375 to 400 °C": "self-limited growth, with solid SiC favoured", "425 °C": "self-limited growth, with solid C favoured; a dose converts or removes nearly all of the main solid within reach, so the amounts may depend on that assumed depth", "450 to 650 °C": "etching, with solid C favoured; a dose converts or removes nearly all of the main solid within reach, so the amounts may depend on that assumed depth"}, "°C": [100, 150, 200, 250, 300, 350, 400], "Ti in a cycle": [0, 0, 0, 0, 0, 0.068, 0.64], "Si in a cycle": [0, 0, 0, 0, 0, 0.14, 1.3], "Ti from the precursor alone": [0, 0, 0, 0, -0.011, -0.092, "etches all within reach"], "still_changing_in_the_last_cycle": "400 to 450 °C", "at_350_°C_where_the_cycles_give_no_growth": {"left_on_each_nm2": {"Si*": 14, "TiF3*": 1.6, "TiF2*": 1.2, "C2*": 0.52}, "most_limiting_step": "TiF* → Ti* + F*, in the dose and purge of SiH3N(CH3)2. Made ten times faster both ways, it raises the growth a few cycles later from 0.068 to 0.33, the most of 21 tried that pile up no residue. Over the last 20 of 200 more cycles the mean growth is 0.32 with that haste, and 0.072 without. It makes a bare adatom, which real growth may not need."}}, "rev-vdW-DF2, if a metal atom can join or leave the film with one halogen, as at a kink": {"50 to 75 °C": "no growth of TiSi2, with solid SiC favoured", "100 to 150 °C": "no growth of TiSi2, with solid C favoured", "175 to 250 °C": "no growth of TiSi2, with solid SiC favoured", "275 to 300 °C": "no growth of TiSi2, with solid Si3N4 favoured", "325 to 475 °C": "no growth of TiSi2, with solid C favoured", "500 °C": "no growth of TiSi2, with solid C favoured; a dose converts or removes nearly all of the main solid within reach, so the amounts may depend on that assumed depth", "525 to 650 °C": "etching, with solid C favoured; a dose converts or removes nearly all of the main solid within reach, so the amounts may depend on that assumed depth"}}, "one_simulated_cycle": {"about": "Cycle 100 of rev-vdW-DF2's simulation at 400 °C, on each nm². Only the largest amounts are given.", "doses": [{"dose": "TiF4", "gases_given_off_less_taken_up": {"TiF4(g)": -3.9, "TiF3(g)": 3.9, "SiF2(g)": 1.9}, "left_after_its_purge": {"Si*": 12, "C2*": 8.1, "N*": 0.87}, "change_in_solids": {"TiSi2(s)": -0.057, "TiSi(s)": 0.039}}, {"dose": "SiH3N(CH3)2", "gases_given_off_less_taken_up": {"H2(g)": 3.9, "SiH3N(CH3)2(g)": -1.9, "CH3NCH2(g)": 1.9, "HN(CH3)2(g)": 0.059, "HCN(g)": 0.033, "C2H2(g)": 0.018}, "left_after_its_purge": {"Si*": 14, "C2*": 8.1, "N*": 0.87}, "change_in_solids": {"TiSi2(s)": 0.057, "TiSi(s)": -0.039}}]}, "simulated_window_up_to_400_°C": {"rev-vdW-DF2": "none", "r²SCAN+rVV10": "none", "optB88-vdW": "none", "RPBE": "none", "agreement": "No functional has one.", "rev-vdW-DF2, if every adsorbate crowds every other": "400 °C", "rev-vdW-DF2, if a metal atom can join or leave the film with one halogen, as at a kink": "none", "self-limited growth, without the window's other conditions": {"rev-vdW-DF2": "none", "r²SCAN+rVV10": "none", "optB88-vdW": "none", "RPBE": "375 to 400 °C"}}}